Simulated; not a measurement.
{"formula": "BaPtZn2P", "space_group": "I4mm", "property": "electric field gradients and quadrupole couplings", "method": {"name": "r²SCAN", "program": "dft", "known_error": "In our tests on 74 crystals, 83 quadrupole couplings of various elements lay typically 10% from the measured ones, and within 25% four times in five, though small ones can be far off."}, "notes": ["The gradients are for atoms at rest. Vzz is the tensor's principal value of largest size. A coupling is the size of eQVzz/h, for the isotope's tabulated quadrupole moment Q (Stone, IAEA, INDC(NDS)-0833, 2021).", "Spin–orbit coupling is left out, which can move the gradients at and beside Pt. In our tests it moved some heavy elements' by next to nothing, and Bi's in Bi₂Se₃ by over half."], "caution": "Some of these results are doubtful; see the notes after them.", "structure": {"cell": {"a": 4.332, "c": 10.855}, "sites": [["Ba", "2a", 0, 0, 0], ["Pt", "2a", 0, 0, 0.3747], ["Zn", "4b", 0, 0.5, 0.2449], ["P", "2a", 0, 0, 0.601]], "relaxed_in": "r²SCAN", "starting_structure": "a calculated one from the Open Quantum Materials Database"}, "values": {"sites": {"Ba": {"Vzz_1e21_V_per_m2": 9.19, "asymmetry": 0.0, "isotope": "137Ba", "quadrupole_coupling_size_MHz": 52.4, "highest_NQR_line_MHz": 26.2}, "Pt": {"Vzz_1e21_V_per_m2": null}, "Zn": {"Vzz_1e21_V_per_m2": 3.17, "asymmetry": 0.84, "Vzz_axis": "at right angles to c", "isotope": "67Zn", "quadrupole_coupling_size_MHz": 9.35, "highest_NQR_line_MHz": 2.54}, "P": {"Vzz_1e21_V_per_m2": 2.65, "asymmetry": 0.0}}}, "ground_state": {"method": "r²SCAN", "program": "dft", "energy_above_hull_meV_per_atom": 100, "magnetic_order": "none"}, "notes_on_the_results": {"notes": ["In 10²¹ V/m², Vzz comes out as −23.7 (asymmetry 0.00) at Pt. That isn't given as a value, since it's what is left of large parts that cancel, on which our codes have disagreed.", "At Ba and P, a coarser mesh of k-points may change the gradient by up to a quarter, or by 0.04 × 10²¹ V/m² where it is small.", "Where the asymmetry is near 1, Vzz's sign and axis say little."]}, "run_times": {"this_property": ["r²SCAN single point with electric field gradients, 2 runs (5 atoms): 28 s (1,944 k-points) and 48 s (4,000 k-points) on 4 vCPUs (Intel Xeon)."]}}